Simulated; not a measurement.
{"material": "amorphous Mo₄₂Cu₃₆Al₂₂", "nominal_atomic_percent": {"Al": 22.0, "Cu": 36.0, "Mo": 42.0}, "how_its_cells_were_made": "The learned potential PET-MAD-S 1.6 cooled 6 melts of about 100 atoms (starting temperature 2000 to 2300 K) at 22 to 25 K/ps, with its pressure corrected to DFT's, to 45% of their starting temperature, and then to 300 K in a few ps. VASP, in r²SCAN at one k-point, without spin, then relaxed each glass's atoms and volume at 0 K. So fast a quench leaves more disorder than a real glass has, and the composition may really crystallise or unmix.", "caution": "Some of these results are doubtful; see the notes after them.", "cells": 5, "density": {"method": "The volume that VASP's r²SCAN gave after the learned potential's quench.", "known_error": "Against 31 measured amorphous metals it was 3% high on average, and its root-mean-square error in a change was 9%.", "g_per_cm3": 8.05}, "resistivity": {"method": "Calculated by the Kubo–Greenwood formula, in r²SCAN without spin, by our plane-wave PAW DFT code, at 500 eV on a shifted 3×3×3 mesh. The formula's delta function is broadened to a half-width of 0.1 eV at 1/e of its height. The cells' conductivities are averaged over the axes and then over the cells. The structure is VASP's relaxed one, with no thermal motion, so the temperature enters only by the Fermi function. Spin–orbit coupling, localisation beyond the cell, and a real sample's impurities, voids and surfaces are left out.", "known_error": "It narrowly missed our bar on 93 measured amorphous metals with under 40% of Mn, Fe and Co. It was about 10% low on average, and the root-mean-square error of the logarithm was 26% (32% among films), against 53% for one constant. By a split made afterwards, the 71 that are based on transition metals give 21% against 28%, with 83% of clearly different pairs in the right order, where our bar is 85%. All ten that measure over 300 µΩ cm came out at 0.4 to 0.7 of that. Only one of the 93 held nitrogen, and none was a boride or phosphide of an early transition metal.", "numerical_tests": "In tests on other cells, a 4×4×4 mesh moved seven resistivities by −2 to +7%. In PBEsol, 200 atoms moved three glasses' by about 1%, and raised a better conductor's by 19%. Our own sum on VASP's matrix elements agreed within 3% in three cells, in r²SCAN and PBEsol.", "cautions": ["Some of these results are doubtful; see the notes after them."], "at_300_k_microohm_cm": 165.0, "its_standard_error_over_the_cells": 8.0, "by_cell_microohm_cm": {"1": 151.0, "2": 191.0, "3": 174.0, "4": 154.0, "5": 158.0}, "at_other_broadenings_microohm_cm": {"0.05 eV": 172.0, "0.2 eV": 154.0, "0.4 eV": 147.0}, "notes_on_the_results": {"cautions": ["In cells 2, 3 and 4, the program found no broadening at which the conductivity is level at 300 K.", "Among the checked alloys that were calculated at 100 to 200 µΩ cm, one constant did as well as this method (22%), so a small difference from another such alloy may not be real."]}}, "thermal_conductivity": {"method": "The electrons' part is from the same Kubo–Greenwood sums, in r²SCAN without spin, by our plane-wave PAW DFT code. The vibrations' part is by the harmonic theory of Allen and Feldman, in r²SCAN without spin, by our plane-wave PAW DFT code. That relaxed the atoms of cells 1 and 2 again, and found the force constants by perturbation theory, at 500 eV and Γ with the levels smeared by 0.2 eV. They were interpolated to 4×4×4 wavevectors, and the theory's delta function was given a standard deviation of 0.59 to 0.6 meV. The structure is frozen at every temperature. Anharmonicity and the long free paths of sound waves are left out.", "known_error": "It failed our check on 17 totals from laboratories, with a root-mean-square error of the logarithm of 44%, against 42% for a guess from one resistivity for all. Without one paper's three Fe–Sn films, whose values are indirect, those are 27 and 39%. By a split made afterwards, the seven non-magnetic ones, all bulk glasses of Zr or Pd, give 9 and 15%, but are too few to judge by. The electrons' part has the resistivity's error. In five non-magnetic glasses the vibrations' part was 0.4 to 0.8 of what the measured total leaves after the Wiedemann–Franz law. Only room temperature was compared.", "total_at_300_k_w_per_m_k": 5.17, "electrons_part_at_300_k_w_per_m_k": 4.51, "their_lorenz_number_v2_per_k2": 2.47e-08, "vibrations_part_at_300_k_w_per_m_k": 0.67, "total_by_temperature_w_per_m_k": {"100 K": 1.99, "150 K": 2.81, "200 K": 3.6, "250 K": 4.38, "300 K": 5.17, "400 K": 6.79, "500 K": 8.44, "600 K": 10.1}}, "thermopower": {"method": "The same Kubo–Greenwood sums, in r²SCAN without spin, by our plane-wave PAW DFT code.", "known_error": "It isn't converged in the mesh or the broadening, and halving or doubling that flipped its sign in about a third of 270 alloys. In three papers' nine glasses, eight of them based on Ca or Ga, its sign was right, and its root-mean-square error was 4 µV/K, against 6 for guessing zero. It didn't follow their changes with composition.", "at_300_k_microvolt_per_k": 1.0, "its_standard_error_over_the_cells": 1.0, "at_other_broadenings_microvolt_per_k": {"0.05 eV": 0.2, "0.2 eV": 1.3}}, "density_of_states": {"method": "Our sums over the same levels, in r²SCAN without spin, by our plane-wave PAW DFT code, each broadened by exp(−x²/s²) with s = 0.15 eV, and counting both spins.", "known_error": "It wasn't checked against measurements. A measured Sommerfeld coefficient is larger than the bare one, by the electrons' coupling to vibrations and spins.", "at_the_fermi_level_per_ev_and_atom": 0.51, "bare_sommerfeld_coefficient_mj_per_k2_and_mole_of_atoms": 1.2, "by_depth_below_the_fermi_level_per_ev_and_atom": {"0.5 eV": 0.62, "1 eV": 0.74, "1.5 eV": 0.88, "2 eV": 1.03, "2.5 eV": 1.44, "3 eV": 1.8, "3.5 eV": 1.9, "4 eV": 1.89, "4.5 eV": 1.42, "5 eV": 0.76, "5.5 eV": 0.38, "6 eV": 0.25, "6.5 eV": 0.19, "7 eV": 0.17, "7.5 eV": 0.15, "8 eV": 0.13}}, "thermodynamics": {"method": "Our harmonic sums over the modes of cells 1 and 2, in r²SCAN without spin, by our plane-wave PAW DFT code, at constant volume and with no part for electrons or spins.", "known_error": "They weren't checked against measurements. They leave out anharmonicity, expansion, the glass transition and the configurational entropy.", "heat_capacity_j_per_g_k": {"100 K": 0.206, "150 K": 0.271, "200 K": 0.304, "250 K": 0.322, "300 K": 0.333, "400 K": 0.345, "500 K": 0.35, "600 K": 0.353}, "vibrational_entropy_at_300_k_j_per_k_and_mole_of_atoms": 31.2, "zero_point_energy_mev_per_atom": 35.5}, "notes_on_the_results": {"caution": ["Some or all of this alloy's cells have partly unmixed, into domains about as wide as a cell. So the values can depend on the cell's size, and needn't be a uniform glass's."], "remarks": ["One melt gave no relaxation. The relaxation stalled."]}, "run_times": ["r²SCAN ground state and Kubo–Greenwood sums in our DFT code, 5 runs (100 atoms): 188 to 285 s each on 16 vCPUs (AMD EPYC).", "r²SCAN relaxation, perturbation theory and Allen–Feldman sums in our DFT code, 2 runs (100 atoms): 740 to 832 s each on 16 vCPUs (AMD EPYC)."]}